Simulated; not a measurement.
{"material": "amorphous HfAl₂O₅", "defect": "P in place of Al", "method": "These results are calculated by density functional theory, in the hybrid HSE06 unless a key names another functional. The film is modelled by 6 periodic cells, with no surface, which were chosen from 8 for a low energy and a wide gap. First the learned potential PET-MAD-S 1.6 quenched them from the melt at about 70 K/ps, with springs to keep hot anions from pairing. r²SCAN then aged each by keeping whichever of over 100 local disturbances lowered it, and r²SCAN+rVV10 relaxed it to zero stress. Plain r²SCAN then relaxed its atoms once more. Each site is a random Al atom of a cell. The film only relaxes about the defect, and isn't melted or annealed with it, so an impurity that was there during growth may be bonded otherwise. Our plane-wave PAW DFT code relaxed each charge at fixed volume and spin, first in r²SCAN (500 eV) from distorted starts and from the neighbouring charges' structures, and then in HSE06 (450 eV) from the best of those, at the k-point (¼, ¼, ¼), with Γ too for the band edges. Spin–orbit coupling and zero-point motion are left out. Charged cells have Kumagai and Oba's correction, and vertical levels that of Gake et al., both in our own code, with the film's dielectric constants from perturbation theory in r²SCAN, at Γ in one to three of its cells.", "known_error": "In our tests, mostly on vacancies, H and main-group guests in oxides and nitrides, a site's thermodynamic level in HSE06 moved by 0.05 eV in VASP at the same structures (root mean square), by 0.2 in a cell four times as large, and by 0.2 with 60% more starts, which moved a mean of six sites by 0.1. Most hardly moved, and a few by 1 eV or more. Those starts moved HSE06's vertical levels by 0.4 eV, and formation energies in both HSE06 and r²SCAN by 0.2, apart from two sites in Si₃N₄. Where we compared them, HSE06's gaps of such cells lay from about 1.5 eV under measured ones (SiO₂ and AlN) to about 1 over (Nb₂O₅), so whether a level near an edge is in a real film's gap isn't settled.", "check_against_measurements": "In HSE06, eleven vertical levels in amorphous oxides were 0.9 eV from measured absorption, photoemission and detrapping energies (root mean square), which misses our bar of 0.6, though an absorption also has the attraction that these leave out. The error in a change was 1.2 eV, against 2.1 for predicting none. HSE06's thermodynamic levels in two silicate glasses failed against redox potentials in melts: under 80% of pairs were in order, and changes were worse than predicting none. A melt compensates each charge and these cells don't, and the errors follow the defect's charge, by about 1 eV for each unit.", "definitions": "A level is the Fermi level at which two relaxed charges are equal in energy, whatever barrier lies between them. A vertical level keeps the atoms of its first charge, and has no attraction between electron and hole. Each method's edges are its own highest filled and lowest empty levels of the same cell with nothing added. They can be tail states, and they and the film's own traps can lie on the miscoordinated atoms that a fast quench leaves. U is the level at which a charge gains an electron less that at which it loses one. It is given only at sites where every carrier is on or beside the defect, and the spin on the P changes in both steps with no bond between anions made or broken, so its mean needn't be the difference of the mean levels. A carrier counts as spread if under about half of it lies in a sphere of 15 atoms' volume. So small a cell can't hold a shallow, hydrogen-like state. A state with no unpaired electron is spin-restricted. Each method has its own state of each charge, which is the lowest that it found, except that one with a spread carrier has to be 0.7 eV lower to count, and one with a carrier trapped elsewhere 0.5 eV. Charges that weren't tried can be lower, as the film itself can trap further carriers. A bond is any contact within 0.45 Å of the covalent radii's sum that no third atom bridges at over 80°. Formation energies have the Fermi level at the method's own valence edge, and exchange atoms with black P and fcc Al. They leave out what the glass itself gained, where undoing the defect shows a gain. If the P held all the change, its formal valence would be the charge plus 3. An atom's spin or share is that in its Voronoi cell.", "charges_tried": ["+2", "+1", "0", "−1"], "site": "3 of 6", "place_angstrom": [4.96, 1.39, 8.42], "bonds_of_the_Al_that_was_there_in_r2scan": "O at 1.79, O at 1.80, O at 1.80, O at 1.92, O at 2.00 Å", "the_host_cells_atoms_by_number_of_bonds_in_r2scan": {"Al": {"4": 9, "5": 15, "6": 4}, "Hf": {"6": 4, "7": 8, "8": 2}, "O": {"2": 1, "3": 47, "4": 22}}, "structure_before_relaxing_made_from_the_r2scan_host": {"lattice_angstrom": [[10.481, 0.263, -0.038], [0.264, 10.59, -0.136], [-0.039, -0.135, 10.837]], "positions_angstrom": {"Al1": [2.54, 3.18, 4.39], "Al2": [7.61, 3.88, 3.61], "Al3": [4.09, 4.8, 6.17], "Al4": [2.14, 8.14, 10.09], "Al5": [4.67, 5.15, 3.28], "Al6": [9.76, 1.92, 10.57], "Al7": [1.59, 0.49, 8.94], "Al8": [3.72, 10.26, 3.5], "Al9": [9.7, 6.68, 6.04], "Al10": [6.31, 9.16, 2.06], "Al11": [3.95, 3.42, 10.56], "Al12": [9.69, 4.06, 1.84], "Al13": [10.24, 7.91, 8.89], "Al14": [7.59, 6.3, 1.47], "Al15": [0.6, 8.87, 3.81], "Al16": [2.54, 2.82, 7.79], "Al17": [7.03, 5.8, 5.54], "Al18": [2.71, 5.88, 8.88], "Al19": [3.35, 7.82, 2.44], "Al20": [9.65, 8.5, 0.91], "Al21": [8.26, 8.24, 3.76], "Al22": [1.1, 8.61, 6.72], "Al23": [0.82, 0.79, 4.53], "Al24": [1.73, 5.48, 1.15], "Al25": [1.81, 6.0, 4.28], "Al26": [3.59, 10.35, 6.35], "Al27": [10.05, 3.88, 5.13], "Hf28": [7.59, 8.49, 7.12], "Hf29": [4.67, 6.72, 10.85], "Hf30": [1.92, 1.95, 1.38], "Hf31": [9.55, 1.03, 7.12], "Hf32": [7.17, 3.52, 10.49], "Hf33": [4.58, 7.74, 7.24], "Hf34": [7.5, 0.05, 9.79], "Hf35": [8.48, 0.85, 2.29], "Hf36": [7.74, 6.49, 9.3], "Hf37": [5.11, 1.92, 2.23], "Hf38": [4.42, 10.18, 0.06], "Hf39": [10.28, 4.29, 8.42], "Hf40": [7.05, 3.12, 7.06], "Hf41": [6.4, 0.3, 5.38], "O42": [5.92, 7.19, 5.9], "O43": [7.96, 4.56, 1.71], "O44": [9.86, 8.2, 7.03], "O45": [2.31, 8.97, 3.36], "O46": [3.54, 5.99, 7.27], "O47": [9.78, 6.16, 9.02], "O48": [5.51, 3.45, 0.78], "O49": [1.46, 7.47, 8.39], "O50": [1.8, 4.37, 8.51], "O51": [10.19, 2.38, 1.48], "O52": [0.83, 7.2, 5.14], "O53": [5.82, 8.59, 0.39], "O54": [3.98, 3.45, 3.28], "O55": [5.61, 10.54, 9.31], "O56": [8.08, 6.46, 7.06], "O57": [5.83, 0.27, 1.38], "O58": [9.23, 0.88, 9.25], "O59": [10.29, 5.06, 6.48], "O60": [0.83, 10.07, 7.77], "O61": [8.57, 6.69, 4.64], "O62": [2.51, 3.87, 0.84], "O63": [0.13, 5.12, 1.5], "O64": [9.0, 2.91, 7.6], "O65": [8.76, 10.03, 0.68], "O66": [7.3, 4.57, 8.74], "O67": [1.02, 1.2, 10.51], "O68": [7.99, 1.82, 0.42], "O69": [9.35, 3.62, 10.21], "O70": [10.23, 0.31, 3.19], "O71": [5.78, 4.56, 6.37], "O72": [2.15, 6.3, 10.61], "O73": [7.14, 7.6, 2.54], "O74": [0.38, 8.28, 10.57], "O75": [5.58, 1.7, 6.75], "O76": [7.02, 2.29, 3.01], "O77": [7.91, 10.47, 7.52], "O78": [7.94, 1.5, 5.73], "O79": [4.77, 8.89, 3.0], "O80": [2.9, 8.75, 6.54], "O81": [3.98, 2.82, 8.86], "O82": [4.47, 6.33, 1.99], "O83": [0.94, 2.09, 8.15], "O84": [2.09, 6.49, 2.61], "O85": [7.81, 9.14, 5.25], "O86": [3.59, 5.64, 4.64], "O87": [0.47, 9.8, 5.34], "O88": [3.74, 1.65, 11.16], "O89": [6.23, 7.64, 8.49], "O90": [0.09, 1.95, 5.62], "O91": [8.02, 4.15, 5.43], "O92": [2.73, 9.84, 9.73], "O93": [4.16, 5.06, 9.86], "O94": [9.83, 8.37, 2.75], "O95": [8.5, 8.55, 9.11], "O96": [3.12, 0.86, 7.83], "O97": [5.28, 9.72, 6.41], "O98": [4.96, 0.77, 4.01], "O99": [6.61, 2.11, 9.07], "O100": [3.21, 0.46, 2.07], "O101": [6.57, 5.88, 0.04], "O102": [3.09, 3.32, 6.12], "O103": [1.64, 2.03, 3.42], "O104": [3.3, 8.44, 0.77], "O105": [1.22, 4.37, 4.44], "O106": [2.6, 0.41, 5.05], "O107": [7.59, 10.04, 3.11], "O108": [8.67, 7.14, 0.4], "O109": [3.78, 7.56, 9.22], "O110": [6.33, 5.11, 3.8], "O111": [9.38, 3.67, 3.52], "P112": [4.96, 1.39, 8.42]}}, "gap_in_hse06_ev": 5.73, "gap_in_r2scan_ev": 4.53, "levels": [{"charges": "+2/+1", "above_valence_edge_in_hse06_ev": 4.77, "below_conduction_edge_in_hse06_ev": 0.97, "above_valence_edge_in_r2scan_ev": 3.81}, {"charges": "+1/0", "above_valence_edge_in_hse06_ev": 1.98, "below_conduction_edge_in_hse06_ev": 3.75, "above_valence_edge_in_r2scan_ev": 1.2}, {"charges": "0/−1", "above_valence_edge_in_hse06_ev": 5.33, "below_conduction_edge_in_hse06_ev": 0.4, "above_valence_edge_in_r2scan_ev": 4.28}, {"charges": "+2/0", "above_valence_edge_in_hse06_ev": 3.37, "below_conduction_edge_in_hse06_ev": 2.36, "above_valence_edge_in_r2scan_ev": 2.51}], "vertical_levels": [{"from_charge": "+1", "to_charge": "+2", "above_valence_edge_in_hse06_ev": 1.95, "below_conduction_edge_in_hse06_ev": 3.78}, {"from_charge": "+1", "to_charge": "0", "above_valence_edge_in_hse06_ev": 5.59, "below_conduction_edge_in_hse06_ev": 0.14}, {"from_charge": "0", "to_charge": "+1", "above_valence_edge_in_hse06_ev": 0.33, "below_conduction_edge_in_hse06_ev": 5.4}, {"from_charge": "−1", "to_charge": "0", "above_valence_edge_in_hse06_ev": 2.05, "below_conduction_edge_in_hse06_ev": 3.68}], "u_by_charge_in_hse06_ev": {"+1": -2.79, "0": 3.35}, "states_in_hse06": [{"charge": "+2", "unpaired_electrons": 0, "lowest_of_the_charges_tried_at_fermi_levels": "below 3.37 eV", "formation_energy_in_r2scan_ev": -0.41, "correction_included_in_hse06_ev": 0.59, "bonds_of_the_added_P": "O at 1.54, O at 1.54, O at 1.56, O at 1.57 Å", "unpaired_electrons_tried_in_either_method": [0], "starts": {"HSE06": 1, "r²SCAN": 10}, "largest_force_ev_per_angstrom": 0.016, "relaxed_positions_of_atoms_that_moved_over_0.15_angstrom": {"Al16": [2.49, 2.68, 7.73], "Hf34": [7.63, -0.06, 9.82], "O55": [5.43, 10.79, 9.15], "O75": [5.45, 1.67, 7.06], "O78": [7.75, 1.54, 5.83], "O81": [4.12, 2.64, 8.9], "O96": [2.89, 0.89, 7.77], "P112": [5.2, 1.57, 8.57]}}, {"charge": "+1", "unpaired_electrons": 1, "carriers": "on or beside the defect", "formation_energy_in_r2scan_ev": 3.41, "correction_included_in_hse06_ev": 0.17, "bonds_of_the_added_P": "O at 1.62, O at 1.64, O at 1.68, O at 1.75 Å", "atoms_with_most_spin": [{"atom": "P112", "spin": 0.47}, {"atom": "O55", "spin": 0.17, "from_the_added_atom_angstrom": 1.7, "bonds": "P at 1.75, Hf at 2.14, Hf at 2.17 Å"}, {"atom": "O75", "spin": 0.14, "from_the_added_atom_angstrom": 1.7, "bonds": "P at 1.68, Hf at 2.12, Hf at 2.24 Å"}], "other_minima": [{"uncorrected_energy_over_this_in_hse06_ev": -0.25, "unpaired_electrons": 1, "carriers": "some trapped elsewhere in the film"}], "unpaired_electrons_tried_in_either_method": [1], "starts": {"HSE06": 2, "r²SCAN": 18}, "largest_force_ev_per_angstrom": 0.023, "relaxed_positions_of_atoms_that_moved_over_0.15_angstrom": {"O55": [5.69, 10.77, 9.48], "O60": [0.69, 10.01, 7.84], "O75": [5.53, 1.84, 6.84], "O81": [4.11, 2.62, 8.85], "O83": [0.8, 2.09, 8.22], "O96": [2.78, 0.89, 7.72], "P112": [5.18, 1.45, 8.44]}}, {"charge": "0", "unpaired_electrons": 0, "carriers": "on or beside the defect", "lowest_of_the_charges_tried_at_fermi_levels": "above 3.37 eV and below 5.33 eV", "formation_energy_in_r2scan_ev": 4.61, "bonds_of_the_added_P": "O at 1.59, O at 1.60, O at 1.64, Hf at 2.81 Å", "other_minima": [{"uncorrected_energy_over_this_in_hse06_ev": 0.37, "unpaired_electrons": 0}], "unpaired_electrons_tried_in_either_method": [0, 2], "starts": {"HSE06": 2, "r²SCAN": 37}, "largest_force_ev_per_angstrom": 0.018, "relaxed_positions_of_atoms_that_moved_over_0.15_angstrom": {"Al1": [2.71, 3.42, 4.45], "Al2": [7.31, 3.44, 4.48], "Al3": [4.15, 4.84, 6.34], "Al4": [2.06, 8.01, 10.06], "Al6": [9.76, 2.05, 10.9], "Al7": [0.9, 0.2, 9.36], "Al8": [3.8, 10.13, 3.4], "Al9": [9.45, 6.73, 6.1], "Al10": [6.35, 9.16, 1.91], "Al11": [3.86, 3.36, 10.72], "Al12": [9.53, 4.18, 2.33], "Al13": [10.18, 8.28, 8.74], "Al14": [7.7, 6.38, 1.36], "Al15": [0.77, 8.88, 3.88], "Al16": [2.34, 2.64, 7.78], "Al18": [2.42, 5.67, 8.92], "Al20": [9.71, 8.64, 0.93], "Al23": [1.11, 0.8, 4.61], "Al24": [1.54, 5.42, 1.2], "Al26": [3.84, 10.23, 6.24], "Al27": [10.27, 3.91, 5.23], "Hf28": [7.44, 8.92, 7.12], "Hf30": [1.94, 1.92, 1.63], "Hf31": [9.73, 0.99, 6.94], "Hf32": [7.3, 3.7, 10.66], "Hf33": [4.4, 7.55, 7.36], "Hf34": [7.56, 0.33, 10.19], "Hf35": [8.8, 0.92, 2.69], "Hf36": [7.69, 6.75, 9.22], "Hf37": [5.31, 1.93, 2.19], "Hf38": [4.24, 10.15, 0.1], "Hf39": [9.89, 4.44, 8.45], "Hf40": [6.86, 3.04, 7.43], "Hf41": [6.72, 0.34, 4.97], "O42": [5.33, 6.43, 5.97], "O43": [7.99, 4.69, 1.63], "O44": [9.79, 8.25, 6.88], "O45": [2.49, 8.77, 3.49], "O46": [3.19, 5.92, 7.31], "O47": [9.64, 6.44, 8.87], "O50": [1.5, 4.13, 8.54], "O51": [10.18, 2.57, 1.85], "O53": [5.71, 8.58, 0.28], "O54": [4.11, 3.34, 3.21], "O55": [5.34, 10.85, 9.25], "O56": [7.81, 6.81, 6.98], "O57": [5.87, 0.25, 1.13], "O58": [9.37, 0.88, 9.55], "O59": [10.15, 5.16, 6.47], "O60": [0.46, 9.71, 8.0], "O62": [2.39, 3.84, 0.95], "O63": [-0.01, 5.2, 1.84], "O64": [9.04, 2.81, 7.48], "O65": [8.91, 10.21, 0.86], "O66": [7.67, 4.7, 8.85], "O67": [0.92, 1.15, 10.86], "O68": [8.07, 1.97, 0.72], "O69": [9.48, 3.65, 10.28], "O70": [10.72, 0.28, 3.18], "O71": [5.31, 4.16, 7.4], "O72": [1.81, 6.19, 10.57], "O74": [0.35, 8.44, 10.5], "O75": [6.44, 2.24, 5.59], "O77": [8.0, 10.88, 7.06], "O78": [8.65, 0.93, 4.76], "O79": [4.84, 8.81, 2.83], "O81": [3.73, 2.51, 9.08], "O83": [1.02, 1.5, 8.12], "O85": [7.73, 8.97, 5.17], "O86": [3.48, 5.28, 4.61], "O87": [0.69, 9.88, 5.46], "O88": [3.74, 1.67, 11.44], "O89": [6.11, 7.85, 8.39], "O90": [0.33, 2.0, 5.67], "O91": [7.62, 4.36, 6.0], "O93": [3.93, 4.96, 9.93], "O95": [8.39, 8.9, 9.03], "O96": [3.5, 0.94, 7.5], "O97": [5.51, 9.64, 6.32], "O98": [5.01, 0.63, 3.77], "O99": [6.94, 2.17, 9.39], "O100": [2.98, 0.16, 1.98], "O103": [1.88, 2.1, 3.61], "O104": [3.23, 8.26, 0.74], "O106": [2.8, 0.26, 4.98], "O108": [8.67, 7.37, 0.31], "O109": [3.69, 7.42, 9.27], "O110": [6.29, 4.9, 4.01], "O111": [9.06, 3.75, 3.98], "P112": [4.75, 1.44, 8.37]}}, {"charge": "−1", "unpaired_electrons": 1, "carriers": "on or beside the defect", "lowest_of_the_charges_tried_at_fermi_levels": "above 5.33 eV", "formation_energy_in_r2scan_ev": 8.89, "correction_included_in_hse06_ev": 0.04, "bonds_of_the_added_P": "O at 1.63, O at 1.63 Å", "atoms_with_most_spin": [{"atom": "P112", "spin": 0.54}, {"atom": "Hf40", "spin": 0.1, "from_the_added_atom_angstrom": 2.7, "bonds": "O at 1.99, O at 2.01, O at 2.03, O at 2.09, O at 2.18, O at 2.23 Å"}], "other_minima": [{"uncorrected_energy_over_this_in_hse06_ev": 0.06, "unpaired_electrons": 1}], "unpaired_electrons_tried_in_either_method": [1], "starts": {"HSE06": 2, "r²SCAN": 42}, "largest_force_ev_per_angstrom": 0.027, "relaxed_positions_of_atoms_that_moved_over_0.15_angstrom": {"Al1": [2.56, 3.33, 4.36], "Al2": [7.35, 3.48, 4.24], "Al9": [9.52, 6.77, 6.16], "Al12": [9.58, 4.06, 2.08], "Al13": [10.22, 8.08, 8.83], "Al15": [0.75, 8.9, 3.88], "Al16": [2.3, 2.76, 7.72], "Al17": [6.95, 5.94, 5.53], "Al20": [9.76, 8.58, 0.98], "Al23": [0.99, 0.85, 4.58], "Hf28": [7.3, 8.88, 7.14], "Hf32": [7.22, 3.67, 10.62], "Hf34": [7.49, 0.01, 10.25], "Hf35": [8.75, 0.95, 2.62], "Hf36": [7.72, 6.69, 9.23], "Hf39": [10.09, 4.31, 8.43], "Hf40": [6.95, 3.35, 7.19], "Hf41": [6.78, 0.38, 5.01], "O42": [5.66, 7.17, 5.77], "O43": [8.0, 4.66, 1.53], "O45": [2.46, 8.89, 3.43], "O46": [3.33, 6.01, 7.24], "O47": [9.72, 6.31, 8.96], "O52": [0.94, 7.35, 5.1], "O55": [5.9, 10.35, 9.39], "O56": [7.91, 6.79, 7.04], "O58": [8.99, 0.89, 9.25], "O60": [0.68, 10.01, 7.92], "O63": [0.09, 5.07, 1.68], "O64": [8.9, 2.88, 7.45], "O65": [8.96, 10.15, 0.87], "O66": [7.56, 4.69, 8.8], "O67": [0.89, 1.05, 10.61], "O70": [10.66, 0.28, 3.12], "O71": [5.66, 4.76, 6.64], "O75": [6.54, 2.37, 5.48], "O77": [7.94, 10.85, 6.92], "O78": [8.63, 1.01, 4.65], "O83": [0.7, 2.08, 8.3], "O85": [7.73, 8.99, 5.22], "O86": [3.51, 5.49, 4.6], "O87": [0.61, 9.91, 5.41], "O90": [0.26, 2.06, 5.68], "O91": [7.98, 4.4, 5.71], "O95": [8.43, 8.78, 9.03], "O96": [2.73, 0.95, 7.69], "O97": [5.37, 9.79, 6.52], "O98": [5.04, 0.66, 3.9], "O99": [6.3, 2.41, 9.11], "O106": [2.75, 0.41, 5.02], "O108": [8.68, 7.34, 0.35], "O110": [6.29, 4.95, 3.96], "O111": [9.13, 3.62, 3.72], "P112": [5.01, 1.82, 8.31]}}]}